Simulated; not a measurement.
{"material": "amorphous SiO₂/largely crystalline HfO₂ with an oxide layer of Ta, at 3.6×10¹⁴ cations/cm²", "family": "thinner and thicker dipole layers between amorphous silica and largely crystalline hafnia", "design": {"dopant": "Ta", "codopant": null, "share": 50, "cations": 4}, "added_cations_1e14_per_cm2": {"Ta": 3.63}, "method": "Learned potentials made this structure. NEP89 quenched the two films, and PET-MAD relaxed them, and then, with every mass set to 25 u, melted the middle of the stack at 5000 K, held it at 3200 K for 4.5 ps, cooled it to 1400 K in 9 ps and then to 100 K, and relaxed it. r²SCAN at 500 eV (PAW, Γ point, dipole correction) then relaxed it for up to 12 steps, towards 0.12 eV/Å. Atoms tagged 0 stayed where the potentials put them, and those tagged 2 moved as one body. The undoped stacks' and crystalline oxides' values were calculated beforehand in the DFT code, with the same PAW files. A threshold shift is the vacuum step of a blank, which is the same stack with a layer of HfO₂, less this stack's. The blank's layer has as many cations as this one. What HSE06 adds to the blank is taken from a blank with eight. No cell was tested for whether bonds still join the silica to the hafnia.", "check_against_measurements": "At this dose the method failed its check. With La, Al and Y, mean shifts from the blank were 0.165 V off, where predicting no shift gives 0.166, though the three came out in the measured order. From the stack with no layer, which wasn't the check's zero, they were 0.05 V off. The measured values were interpolated or scaled from other doses, and the other elements and quantities are unchecked at this one. Measured with Ta alone, in other stacks: about +0.1 V from a cap of unknown dose (Sato et al., VLSI Symposium 2008).", "limits": "There is no silicon channel, gate metal or fixed charge, and the layer was put at the interface by hand. The potentials have no explicit long-range electrostatics. PET-MAD's energies favour large dipoles more than r²SCAN's do, so it probably exaggerates differences between layers. The slab's free faces can set its gap. The melt's height is fixed by an assumed volume for each oxide, which the added thickness mostly repeats.", "note": "This is one small glass. Its step scatters from glass to glass by 0.6 to 1.2 V, depending on the layer, so only the mean of many is a prediction. A state's shares are as the DFT code divides it among the atoms, and another division would give other shares.", "zero_of_the_shifts": "The blank only adds HfO₂ to HfO₂, which should shift nothing, yet its vacuum step lies 0.21 ± 0.05 V from that of the stack with no layer, for an unknown cause. So the zero of these shifts is unsure by about that much, and those from the blank were mostly more negative than the measured ones.", "threshold_shift_of_all_cells_V": {"mean": -0.264, "standard_error": 0.068, "cells": 128, "mean_from_the_stack_with_no_layer": -0.051}, "r2SCAN": {"vacuum_step_hafnia_less_silica_eV": -1.175, "slab_gap_eV": 3.931, "highest_filled_state_shares": {"O": 0.95, "Si": 0.0, "Hf": 0.05, "Ta": 0.0}, "lowest_empty_state_shares": {"O": 0.33, "Si": 0.0, "Hf": 0.14, "Ta": 0.53}, "threshold_shift_V": -0.196, "largest_force_left_eV_per_angstrom": 0.107, "dopants": {"Ta": {"effective_coordination_number": 5.43, "oxygen_bond_angstrom": 1.984, "share_of_its_oxygens_on_Si": 0.14, "share_of_its_oxygens_on_Hf": 0.86}}, "Si_O_Si_bridges": 44, "oxygens_on_one_Si": 8, "O_O_bonds": 0}, "structure_from_the_learned_potentials": {"cell_angstrom": [10.5, 10.5, 28.0], "elements": "O O O O O O O O O Si O O Si Si O Si Si Si O O O O O O O Si O O O O O Si O O O O O O O O O O Si Si Si O Si O O O Si O O O Si Si O O Si Si Si O Si O Si Si O O Si O Si Si O Hf O O O O O O O Hf Hf O O O Hf Hf O Hf O O O Hf Hf O Hf O O O Hf O O O O O O Hf O O O O Hf O O Hf O Hf Hf O O O O Hf O Hf O O O O O Hf O Hf Hf O Hf Hf O Hf O Hf O O Ta O Ta O O Ta O O O O O O Ta O", "tags": "10010001001010111010110111011000110111100011001000000010111011111011000022212112122111212112221111111212121121222111112212211211122222122122212211111111111111", "positions_angstrom": [[2.16, 2.411, 10.267], [7.977, 2.748, 6.994], [0.426, 9.484, 7.576], [2.47, 0.583, 12.932], [2.584, 2.646, 5.867], [4.185, 0.449, 6.328], [9.515, 9.741, 5.39], [1.402, 5.875, 9.893], [2.039, 4.202, 7.893], [7.746, 1.691, 8.19], [0.1, 9.952, 12.358], [6.371, 1.012, 7.733], [2.6, 1.003, 9.592], [0.568, 9.525, 5.95], [5.95, 4.284, 12.993], [5.289, 4.998, 9.833], [10.483, 5.565, 10.698], [9.56, 9.828, 8.364], [6.529, 10.296, 10.285], [1.297, 8.131, 5.453], [8.99, 6.079, 10.138], [4.177, 0.698, 9.74], [8.597, 4.931, 5.753], [9.199, 7.349, 13.987], [7.522, 2.122, 9.767], [0.759, 2.698, 11.049], [0.085, 3.268, 6.365], [6.578, 6.994, 13.328], [5.878, 6.032, 10.952], [8.351, 9.051, 7.609], [9.152, 0.88, 8.194], [5.559, 10.349, 6.986], [1.142, 2.843, 12.605], [0.168, 6.025, 12.254], [2.138, 6.81, 7.628], [1.916, 10.274, 10.455], [9.544, 9.552, 9.966], [6.014, 1.834, 12.012], [8.899, 7.114, 16.527], [9.245, 4.48, 8.336], [2.243, 1.184, 8.019], [7.773, 6.522, 7.704], [9.982, 5.939, 13.733], [1.702, 9.951, 12.06], [9.147, 3.828, 6.828], [1.614, 5.299, 5.57], [5.058, 3.128, 12.207], [8.038, 7.598, 5.367], [1.598, 0.23, 5.617], [6.657, 4.666, 8.963], [1.607, 3.85, 6.374], [4.051, 5.562, 8.886], [10.165, 6.702, 6.733], [6.602, 9.758, 5.846], [7.047, 1.144, 10.983], [1.216, 6.734, 6.293], [10.395, 3.959, 10.647], [4.175, 6.296, 12.862], [5.075, 9.825, 9.772], [2.69, 1.112, 6.45], [5.716, 5.856, 12.579], [2.282, 8.552, 12.56], [9.66, 0.091, 11.217], [4.58, 8.802, 10.908], [2.314, 2.121, 13.467], [8.066, 5.465, 8.884], [4.744, 3.73, 10.714], [10.312, 1.456, 10.689], [8.619, 6.443, 6.331], [5.19, 9.317, 8.218], [2.451, 5.576, 8.641], [8.099, 9.102, 5.997], [5.6, 3.923, 20.816], [4.131, 7.423, 22.203], [2.835, 2.176, 22.578], [9.497, 5.608, 18.531], [5.277, 9.173, 22.629], [1.684, 5.591, 18.926], [6.637, 2.168, 15.163], [8.13, 3.924, 20.626], [6.834, 5.844, 18.772], [6.717, 5.673, 21.106], [1.466, 2.176, 21.103], [2.624, 9.044, 16.265], [4.217, 5.663, 18.804], [1.122, 7.292, 17.22], [1.467, 9.175, 21.101], [7.849, 3.836, 15.175], [0.028, 2.173, 22.63], [5.768, 2.108, 17.268], [9.536, 9.104, 18.389], [2.836, 9.178, 22.576], [2.834, 5.679, 22.577], [4.13, 0.423, 22.206], [8.499, 3.767, 18.515], [4.096, 6.935, 16.729], [2.971, 3.874, 18.508], [1.511, 0.678, 17.201], [4.545, 4.005, 16.937], [3.762, 2.8, 13.105], [0.662, 9.334, 17.125], [2.88, 7.425, 20.618], [4.54, 0.424, 16.808], [5.275, 5.672, 22.628], [1.862, 2.222, 19.083], [8.085, 5.676, 22.582], [7.021, 2.107, 18.996], [8.034, 0.613, 15.192], [0.35, 3.926, 20.816], [7.22, 0.548, 17.0], [0.351, 7.425, 20.815], [0.029, 9.175, 22.629], [9.381, 7.424, 22.208], [7.014, 3.806, 17.176], [9.255, 2.213, 14.906], [8.039, 7.552, 18.361], [9.431, 4.065, 16.548], [4.172, 8.234, 12.765], [4.129, 3.922, 22.206], [8.131, 0.425, 20.624], [1.699, 9.207, 18.94], [8.087, 2.177, 22.583], [8.132, 7.424, 20.624], [0.305, 2.179, 16.318], [4.286, 2.161, 18.648], [6.718, 2.175, 21.108], [4.767, 8.94, 14.54], [9.777, 0.117, 16.211], [7.091, 9.228, 19.039], [2.88, 0.425, 20.62], [5.602, 0.425, 20.816], [9.383, 0.423, 22.207], [0.352, 0.425, 20.812], [1.466, 5.676, 21.102], [3.062, 0.496, 18.506], [5.277, 2.174, 22.633], [6.718, 9.174, 21.106], [8.413, 0.313, 18.584], [5.604, 7.424, 20.815], [9.38, 3.924, 22.21], [8.086, 9.177, 22.581], [2.89, 7.329, 18.482], [2.878, 3.925, 20.622], [0.028, 5.675, 22.631], [4.457, 8.999, 16.411], [0.423, 5.72, 15.065], [7.601, 7.43, 15.014], [8.811, 4.808, 13.757], [8.267, 0.569, 11.921], [5.512, 5.666, 17.276], [4.158, 9.001, 18.442], [1.395, 3.959, 17.065], [7.473, 9.269, 14.718], [6.442, 7.784, 16.848], [1.785, 2.178, 14.972], [9.555, 2.07, 18.218], [0.278, 5.572, 17.032], [6.678, 5.622, 15.561]]}, "structure_after_r2SCAN": {"cell_angstrom": [10.5, 10.5, 28.0], "elements": "O O O O O O O O O Si O O Si Si O Si Si Si O O O O O O O Si O O O O O Si O O O O O O O O O O Si Si Si O Si O O O Si O O O Si Si O O Si Si Si O Si O Si Si O O Si O Si Si O Hf O O O O O O O Hf Hf O O O Hf Hf O Hf O O O Hf Hf O Hf O O O Hf O O O O O O Hf O O O O Hf O O Hf O Hf Hf O O O O Hf O Hf O O O O O Hf O Hf Hf O Hf Hf O Hf O Hf O O Ta O Ta O O Ta O O O O O O Ta O", "tags": "10010001001010111010110111011000110111100011001000000010111011111011000022212112122111212112221111111212121121222111112212211211122222122122212211111111111111", "positions_angstrom": [[2.161, 2.448, 10.219], [7.977, 2.748, 6.994], [0.426, 9.484, 7.576], [2.527, 0.664, 12.839], [2.584, 2.646, 5.867], [4.185, 0.449, 6.328], [9.515, 9.741, 5.39], [1.415, 5.894, 9.856], [2.039, 4.202, 7.893], [7.746, 1.691, 8.19], [0.131, 10.053, 12.373], [6.371, 1.012, 7.733], [2.61, 1.029, 9.583], [0.568, 9.525, 5.95], [6.093, 4.339, 12.87], [5.29, 5.008, 9.795], [10.489, 5.617, 10.626], [9.56, 9.828, 8.364], [6.526, 10.286, 10.3], [1.297, 8.131, 5.453], [8.981, 6.114, 10.108], [4.189, 0.725, 9.735], [8.597, 4.931, 5.753], [9.281, 7.615, 13.739], [7.53, 2.121, 9.763], [0.768, 2.758, 11.004], [0.085, 3.268, 6.365], [6.603, 7.16, 13.058], [5.86, 6.088, 10.859], [8.351, 9.051, 7.609], [9.152, 0.88, 8.194], [5.559, 10.349, 6.986], [1.211, 2.939, 12.532], [0.262, 6.201, 12.102], [2.138, 6.81, 7.628], [1.899, 10.309, 10.424], [9.553, 9.587, 9.975], [6.03, 1.84, 11.982], [8.902, 7.172, 16.228], [9.245, 4.48, 8.336], [2.243, 1.184, 8.019], [7.773, 6.522, 7.704], [10.02, 6.175, 13.536], [1.726, 10.01, 12.035], [9.147, 3.828, 6.828], [1.614, 5.299, 5.57], [5.133, 3.17, 12.169], [8.038, 7.598, 5.367], [1.598, 0.23, 5.617], [6.657, 4.666, 8.963], [1.607, 3.85, 6.374], [4.051, 5.562, 8.886], [10.165, 6.702, 6.733], [6.602, 9.758, 5.846], [7.058, 1.139, 10.969], [1.216, 6.734, 6.293], [10.387, 4.015, 10.628], [4.226, 6.24, 12.85], [5.07, 9.844, 9.754], [2.69, 1.112, 6.45], [5.769, 5.912, 12.479], [2.266, 8.59, 12.513], [9.688, 0.139, 11.214], [4.53, 8.784, 10.814], [2.389, 2.206, 13.369], [8.066, 5.465, 8.884], [4.777, 3.741, 10.682], [10.3, 1.517, 10.683], [8.619, 6.443, 6.331], [5.19, 9.317, 8.218], [2.451, 5.576, 8.641], [8.099, 9.102, 5.997], [5.58, 4.087, 20.42], [4.11, 7.588, 21.807], [2.815, 2.341, 22.182], [9.475, 5.766, 18.264], [5.257, 9.337, 22.233], [1.654, 5.776, 18.527], [6.631, 2.326, 14.771], [8.11, 4.089, 20.23], [6.819, 5.972, 18.385], [6.697, 5.837, 20.711], [1.446, 2.34, 20.707], [2.642, 9.227, 15.919], [4.187, 5.836, 18.434], [1.112, 7.475, 16.853], [1.447, 9.339, 20.705], [7.823, 4.009, 14.823], [0.008, 2.337, 22.234], [5.752, 2.263, 16.869], [9.502, 9.266, 17.967], [2.816, 9.342, 22.18], [2.814, 5.843, 22.181], [4.11, 0.587, 21.81], [8.446, 3.944, 18.14], [4.097, 7.12, 16.356], [2.965, 4.026, 18.116], [1.439, 0.813, 16.899], [4.514, 4.18, 16.548], [3.845, 2.882, 13.07], [0.639, 9.492, 16.72], [2.86, 7.589, 20.223], [4.513, 0.605, 16.436], [5.255, 5.837, 22.232], [1.843, 2.393, 18.69], [8.065, 5.84, 22.186], [6.989, 2.262, 18.599], [8.046, 0.789, 14.762], [0.33, 4.09, 20.421], [7.218, 0.725, 16.581], [0.331, 7.59, 20.42], [0.009, 9.339, 22.233], [9.361, 7.589, 21.813], [6.98, 3.955, 16.782], [9.258, 2.433, 14.57], [8.034, 7.707, 18.022], [9.397, 4.266, 16.234], [4.144, 8.185, 12.64], [4.109, 4.087, 21.811], [8.11, 0.589, 20.228], [1.686, 9.352, 18.55], [8.066, 2.341, 22.187], [8.112, 7.588, 20.228], [0.259, 2.358, 16.035], [4.264, 2.334, 18.25], [6.698, 2.339, 20.712], [4.824, 9.116, 14.225], [9.76, 0.291, 15.806], [7.071, 9.4, 18.651], [2.86, 0.589, 20.224], [5.582, 0.589, 20.42], [9.363, 0.588, 21.811], [0.332, 0.589, 20.416], [1.445, 5.841, 20.707], [3.034, 0.664, 18.126], [5.257, 2.338, 22.237], [6.698, 9.339, 20.71], [8.377, 0.472, 18.182], [5.584, 7.588, 20.419], [9.36, 4.088, 21.814], [8.066, 9.341, 22.185], [2.869, 7.516, 18.091], [2.858, 4.089, 20.226], [0.007, 5.839, 22.235], [4.478, 9.187, 16.09], [0.47, 5.884, 14.816], [7.64, 7.588, 14.72], [8.791, 5.11, 13.504], [8.28, 0.6, 11.939], [5.473, 5.828, 16.908], [4.162, 9.173, 18.088], [1.354, 4.113, 16.753], [7.481, 9.415, 14.439], [6.461, 7.954, 16.508], [1.88, 2.298, 14.864], [9.519, 2.236, 17.863], [0.259, 5.745, 16.773], [6.646, 5.804, 15.229]]}, "run_times": ["melt and quench of 2 cells with the learned potential PET-MAD, 64 runs (158 atoms): 1,997 to 5,531 s each on 4 vCPUs (AMD EPYC, Intel Xeon).", "r²SCAN relaxation, 128 runs (158 atoms): 118 to 1,079 s each on 16 vCPUs (AMD EPYC, Intel Xeon).", "HSE06 single point, 4 runs (158 atoms): 459 to 984 s each on 16 vCPUs (AMD EPYC, Intel Xeon)."]}